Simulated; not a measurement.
{"formula": "BaSr2UO6", "space_group": "Pc", "property": "refractive index and optical absorption", "method": {"name": "r²SCAN by independent particles, moved to HSE06's gap, without excitons, local fields, phonons or spin–orbit coupling", "program": "dft", "known_error": "In our tests on 54 crystals with direct gaps over 1.2 eV, it missed the refractive index measured below the gap by 3% on average, while Abbe numbers were about a quarter too high, and absorption near the edge was often only half the measured."}, "notes": ["The onsets share the error of HSE06's gap. In our three tests on gaps that end in an empty f level, HSE06 without spin–orbit coupling lay 0 to 1.1 eV above the measured optical gap.", "The remaining notes are on the crystal's structure and ground state.", "Where empty 5f levels set the gap, that in r²SCAN can be far narrower than a hybrid functional's, and we haven't tested it against measurement.", "With spin–orbit coupling a gap in r²SCAN is usually too narrow, so it needn't be nearer the real one than the gap without."], "caution": "Some of these results are doubtful; see the notes after them.", "values": {"refractive_index_at_long_wavelengths": 1.91, "electronic_permittivity": 3.66, "refractive_index_at_589_nm": 1.95, "refractive_index_at_589_nm_by_polarisation": {"at 50° from c": 1.94, "along b": 1.95, "at 15° from a": 1.96}, "birefringence_at_long_wavelengths": 0.021, "birefringence_at_589_nm": 0.022, "abbe_number": 35, "onset_of_direct_absorption_at_1_per_μm_eV": 4.29, "onset_above_band_gap_eV": 0.13, "onset_of_direct_absorption_at_10_per_μm_eV": 5.15, "direct_absorption_at_589_nm_per_μm": 0, "efficiency_of_an_ideal_solar_cell_0.5_μm_thick_by_direct_absorption_percent": 0.0}, "structure": {"cell": {"a": 6.131, "b": 6.283, "c": 10.663, "beta": 125.02}, "sites": [["Ba", "2a", 0, 0.2141, 0], ["Sr", "2a", 0.2582, 0.2448, 0.7487], ["Sr", "2a", 0.5201, 0.3011, 0.4943], ["U", "2a", 0.7607, 0.2496, 0.2513], ["O", "2a", 0.1015, 0.2111, 0.4758], ["O", "2a", 0.4413, 0.3026, 0.0243], ["O", "2a", 0.5355, 0.0716, 0.303], ["O", "2a", 0.631, 0.4885, 0.8147], ["O", "2a", 0.8656, 0.027, 0.6851], ["O", "2a", 0.983, 0.4418, 0.2062]], "relaxed_in": "r²SCAN", "starting_structure": "a calculated one from the Materials Project"}, "ground_state": {"method": "r²SCAN", "program": "dft", "energy_above_hull_meV_per_atom": 11, "magnetic_order": "none"}, "notes_on_the_results": {"notes": ["Every transition is moved up by 1.66 eV, which makes the least direct gap 4.20 eV, as in HSE06. The band gap in HSE06 is 4.17 eV, and without phonons nothing is absorbed between the two.", "The transition across r²SCAN's least direct gap, at Γ, is forbidden or nearly so: its Kane energy 2|p|²/m is under 0.01 eV. No transition at that point up to 3.0 eV higher has a mean Kane energy of 1 eV.", "Some polarisation reaches 1 per μm at 4.28 eV, and at 5.02 eV all of them do, a spread of 0.75 eV. The first polarisation lies at 21° from a and the last along b, 90° apart. In between, the strongest absorption falls back to 0.77 per μm, at 4.60 eV.", "Up to 11 eV, the mean ε₂, smoothed by 0.1 eV, has 5 peaks, of which the lowest in energy and the most prominent are 3.7 at 5.7 eV, 2.2 at 6.7 eV, 4.9 at 7.7 eV and 5.0 at 8.9 eV.", "With an empty 5f shell, the real absorption can begin far under HSE06's gap. UO₃'s begins about 1 eV under it (Wei et al., Chem. Sci. 16, 6744, 2025), and uranyl salts absorb from 2.5 eV (Skrodzki et al., Sci. Rep. 8, 11629, 2018), though our HSE06 gives UO₂F₂ a gap of 5.0 eV. If p, d or f levels of uranium form a band edge, spin–orbit coupling mixes them, which can brighten a weak or forbidden transition, though not one that parity forbids, and can shrink the spread between polarisations. r²SCAN misplaces the f levels of uranium, so the transitions from or to them are unreliable.", "Spin–orbit coupling, which is left out, narrows the least direct gap by 0.35 eV, and may move the onsets by as much."]}, "run_times": {"this_property": ["HSE06 single point with band energies (20 atoms, 36 k-points, bands at 7 k-points): 4.8 min on 16 vCPUs (Intel Xeon).", "r²SCAN single point with independent-particle optics (20 atoms, 60 k-points, 202 bands, k·p interpolation between the k-points): 4.5 min on 4 vCPUs (Intel Xeon).", "r²SCAN single point with independent-particle optics (20 atoms, 60 k-points, 1 k-point for the optics, 88 empty bands): 84 s on 4 vCPUs (Intel Xeon).", "Together these used 1.7 vCPU-hours."]}}